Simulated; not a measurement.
{"material": "MgAu on SiGe(001)", "family": "metallic compounds on silicon and germanium", "design": {"semiconductor": "SiGe", "face": "(001)", "contact": "MgAu"}, "name": "MgAu on SiGe(001)", "semiconductor": "SiGe", "semiconductor_face": "(001)", "contact": "MgAu", "contact_structure": "relaxed from COD 1510230", "contact_space_group": "Pm-3m", "spin": "none, so any magnetic order is left out", "terminating_element": null, "segregated_element": null, "method": "Periodic cells of alternating semiconductor and contact, each with two interfaces and its own orientation of the contact, which takes the strain. The learned potential PET-MAD chose each cell's endings and arrangement. Our DFT code then relaxed all but the semiconductor's middle in r²SCAN (PAW, 480 eV). A barrier joins r²SCAN's Fermi level to the bulk's HSE06 band edges through the electrostatic potential in that middle, with spin–orbit coupling in the valence edge. It and the interface energy are means of the cell's two interfaces. The interface energy is against the bulk semiconductor and the strained contact, whose strain energy is the learned potential's, at the chemical potentials given, which are in the middle of any range that is left free, and against the pure element for any added atoms. That with no reservoir has each cell at the potentials that favour it least, of those that the two crystals allow. A relaxation has settled once its forces are under 0.12 eV/Å and the next step promises under 0.03 eV, or once they are under 0.35 eV/Å and two steps have gained under 0.03 eV.", "check_against_measurements": {"summary": "This method failed its comparison with measurements on such contacts. Against published barriers of 12 compound contacts on Si and Ge, half of them sputtered nitrides and most with one reading, it was 0.30 eV off (root mean square). The difference between two contacts was 0.36 eV off, which is worse than the 0.26 eV of predicting none, and had the right sign in only 7 of 18 pairs that differ by 0.2 eV or more. Three of the nitrides, including the worst miss, had an amorphous layer at the interface, which the calculation lacks, but it fails without them too. SiGe and interface energies are unchecked. So these values are this method's, and aren't known to be a real contact's.", "properties": {}}, "notes": ["every interface is clean and at 0 K; the search lets the outer 3 to 4 Å of each crystal mix, which for a reactive metal can take up most or all of the contact, as that may be only 11 Å thick", "the search is short and can miss the lowest arrangement, and the barriers have no image lowering or band bending", "the k-mesh is shifted to leave out the zone's centre, so states at a band's very edge aren't sampled; a negative barrier means that the Fermi level lies in the band, and its size is rough", "VASP supplied the band edges' small steps from the k-mesh to the true extrema, and the spin–orbit shift", "SiGe is an ordered crystal, which stands for the alloy with equal parts"], "electron_barrier_eV": 0.69, "hole_barrier_eV": 0.35, "hse06_band_gap_eV": 1.03, "interface_energy_J_per_m2": 0.86, "interface_energy_with_no_reservoir_J_per_m2": 0.92, "values_are": "means over the cells", "cells_without_a_result": 0, "barrier_standard_error_eV": 0.07, "barrier_standard_error_is": "from the 0.14 eV by which such a contact's cells usually scatter", "chemical_potentials_against_the_elements_eV": {"Si": 0.01, "Ge": 0.01, "Mg": -0.61, "Au": -0.61}, "cells": [{"contact_face": "(110)", "contact_strains_percent": [3.8, -2.1], "area_angstrom2": 92.2, "formula": "Au35Ge54Mg37Si48", "electron_barrier_eV": 0.71, "hole_barrier_eV": 0.33, "interface_energy_J_per_m2": 0.83, "k_mesh": [4, 2, 1], "largest_force_eV_per_angstrom": 0.033, "relaxation_settled": true, "thickest_mixed_layer_angstrom": 0.0, "contact_atoms": 72, "contact_atoms_over_3.6_angstrom_from_the_semiconductors": 48, "structure_from_the_learned_potential": {"lattice_angstrom": [[7.841, 0.0, 0.0], [0.0, 11.762, 0.0], [-2.099, -4.657, 38.257]], "species": ["Mg", "Mg", "Mg", "Mg", "Mg", "Mg", "Au", "Au", "Au", "Au", "Au", "Au", "Au", "Au", "Au", "Au", "Au", "Mg", "Au", "Mg", "Mg", "Mg", "Mg", "Mg", "Mg", "Ge", "Ge", "Ge", "Ge", "Ge", "Ge", "Si", "Si", "Si", "Si", "Si", "Si", "Ge", "Ge", "Ge", "Ge", "Ge", "Ge", "Si", "Si", "Si", "Si", "Si", "Si", "Ge", "Ge", "Ge", "Ge", "Ge", "Ge", "Si", "Si", "Si", "Si", "Si", "Si", "Ge", "Ge", "Ge", "Ge", "Ge", "Ge", "Si", "Si", "Si", "Si", "Si", "Si", "Ge", "Ge", "Ge", "Ge", "Ge", "Ge", "Si", "Si", "Si", "Si", "Si", "Si", "Ge", "Ge", "Ge", "Ge", "Ge", "Ge", "Si", "Si", "Si", "Si", "Si", "Si", "Ge", "Ge", "Ge", "Ge", "Ge", "Ge", "Si", "Si", "Si", "Si", "Si", "Si", "Ge", "Ge", "Ge", "Ge", "Ge", "Ge", "Si", "Si", "Si", "Si", "Si", "Si", "Ge", "Ge", "Ge", "Ge", "Ge", "Ge", "Mg", "Mg", "Mg", "Mg", "Mg", "Au", "Au", "Au", "Au", "Mg", "Au", "Au", "Au", "Au", "Au", "Au", "Au", "Mg", "Mg", "Mg", "Mg", "Mg", "Mg", "Au", "Au", "Au", "Au", "Au", "Au", "Mg", "Mg", "Mg", "Mg", "Mg", "Mg", "Au", "Au", "Au", "Au", "Au", "Au", "Mg", "Mg", "Mg", "Mg", "Mg", "Mg"], "cartesian_positions_angstrom": [[0.13, 5.922, -15.199], [0.129, 0.03, -15.176], [5.364, 1.974, -15.13], [5.347, 7.888, -15.068], [2.792, 3.95, -15.083], [2.752, 9.898, -15.089], [0.162, 2.978, -15.001], [0.143, 8.811, -14.98], [5.508, 4.752, -14.814], [2.706, 1.015, -14.86], [5.338, 10.903, -14.85], [2.637, 7.108, -14.873], [1.402, 4.975, -12.954], [6.758, 1.073, -12.916], [1.407, 10.869, -12.909], [4.15, 2.935, -12.856], [6.746, 6.983, -12.847], [4.036, 5.914, -12.873], [3.982, 8.821, -12.77], [6.65, 9.83, -12.739], [1.51, 2.131, -12.61], [4.084, 0.164, -12.522], [6.751, 3.88, -12.452], [1.399, 7.992, -12.461], [5.254, 7.65, -10.697], [7.786, 5.774, -10.614], [3.963, 10.132, -10.494], [7.754, 1.338, -10.412], [0.13, 10.516, -10.412], [3.907, 2.612, -10.331], [3.894, 5.23, -10.296], [5.957, 9.889, -9.107], [1.899, 1.986, -9.088], [1.882, 5.844, -9.109], [5.855, 1.946, -9.033], [2.038, 9.892, -9.07], [5.937, 5.724, -8.981], [1.974, 7.856, -7.734], [5.916, 7.839, -7.688], [1.854, 3.93, -7.644], [2.02, 0.046, -7.631], [5.842, 11.771, -7.6], [5.923, 3.835, -7.54], [3.919, 0.004, -6.205], [3.871, 3.912, -6.272], [3.929, 7.846, -6.29], [0.015, 0.012, -6.268], [0.002, 3.912, -6.176], [0.032, 7.844, -6.278], [3.921, 1.96, -4.852], [3.921, 5.881, -4.852], [3.921, 9.802, -4.852], [0.0, 1.96, -4.852], [0.0, 5.881, -4.852], [0.0, 9.802, -4.852], [5.881, 9.802, -3.465], [5.881, 1.96, -3.465], [5.881, 5.881, -3.465], [1.96, 9.802, -3.465], [1.96, 1.96, -3.465], [1.96, 5.881, -3.465], [5.881, 0.0, -2.079], [5.881, 3.921, -2.079], [5.881, 7.841, -2.079], [1.96, 0.0, -2.079], [1.96, 3.921, -2.079], [1.96, 7.841, -2.079], [0.0, 7.841, -0.693], [0.0, 0.0, -0.693], [0.0, 3.921, -0.693], [3.921, 7.841, -0.693], [3.921, 0.0, -0.693], [3.921, 3.921, -0.693], [0.0, 9.802, 0.693], [0.0, 1.96, 0.693], [0.0, 5.881, 0.693], [3.921, 9.802, 0.693], [3.921, 1.96, 0.693], [3.921, 5.881, 0.693], [1.96, 5.881, 2.079], [1.96, 9.802, 2.079], [1.96, 1.96, 2.079], [5.881, 5.881, 2.079], [5.881, 9.802, 2.079], [5.881, 1.96, 2.079], [1.96, 7.841, 3.465], [1.96, 0.0, 3.465], [1.96, 3.921, 3.465], [5.881, 7.841, 3.465], [5.881, 0.0, 3.465], [5.881, 3.921, 3.465], [3.921, 3.921, 4.852], [3.921, 7.841, 4.852], [3.921, 0.0, 4.852], [7.841, 3.921, 4.852], [7.841, 7.841, 4.852], [7.841, 0.0, 4.852], [3.881, 5.878, 6.241], [3.891, 9.803, 6.246], [3.884, 1.958, 6.248], [7.874, 5.876, 6.248], [7.876, 9.802, 6.245], [7.878, 1.962, 6.247], [5.872, 5.872, 7.546], [5.884, 9.807, 7.557], [5.882, 1.954, 7.551], [1.962, 9.8, 7.721], [1.96, 5.876, 7.727], [1.959, 1.959, 7.735], [5.872, 7.833, 8.878], [5.862, 3.91, 8.895], [5.912, 0.005, 8.911], [1.955, 7.84, 9.163], [1.975, 11.753, 9.173], [1.942, 3.92, 9.185], [7.703, 7.797, 10.412], [4.04, 7.836, 10.417], [4.066, 11.769, 10.43], [7.681, 3.933, 10.442], [4.036, 3.903, 10.455], [7.752, 11.757, 10.465], [4.583, 9.813, 11.72], [7.226, 9.745, 11.747], [7.143, 5.89, 11.761], [4.552, 1.926, 11.787], [4.457, 5.887, 11.78], [7.296, 1.97, 11.8], [0.663, 11.1, 13.876], [3.31, 3.264, 13.869], [0.626, 5.201, 13.956], [3.209, 9.119, 13.963], [5.907, 7.051, 14.009], [0.668, 8.204, 13.975], [3.152, 0.44, 14.008], [0.651, 2.252, 14.054], [3.28, 6.093, 14.051], [5.856, 1.251, 14.131], [5.863, 10.042, 14.12], [1.946, 4.141, 16.065], [4.556, 8.109, 16.164], [7.196, 0.119, 16.216], [1.93, 10.128, 16.239], [4.562, 2.368, 16.265], [7.146, 6.081, 16.28], [1.926, 7.136, 16.246], [7.177, 3.193, 16.324], [4.52, 11.1, 16.309], [4.536, 5.2, 16.337], [1.93, 1.27, 16.322], [7.196, 9.026, 16.333], [3.223, 6.245, 18.682], [3.249, 0.384, 18.64], [0.659, 8.005, 18.625], [5.862, 4.199, 18.633], [0.674, 2.187, 18.723], [5.873, 10.081, 18.622], [0.678, 5.114, 18.517], [0.657, 11.034, 18.547], [5.852, 7.148, 18.561], [3.215, 3.298, 18.528], [5.893, 1.248, 18.55], [3.251, 9.128, 18.497], [1.939, 4.173, 20.856], [1.983, 10.109, 20.784], [7.197, 6.096, 20.796], [4.511, 2.332, 20.783], [7.239, 0.193, 20.839], [4.542, 8.18, 20.804], [7.162, 3.201, 20.935], [7.211, 9.068, 20.943], [4.537, 5.219, 20.971], [1.969, 1.253, 21.095], [4.578, 11.101, 20.928], [1.936, 7.159, 21.007]]}, "structure_relaxed_in_r2scan": {"lattice_angstrom": [[7.841, 0.0, 0.0], [0.0, 11.762, 0.0], [-2.108, -4.66, 38.293]], "species": ["Mg", "Mg", "Mg", "Mg", "Mg", "Mg", "Au", "Au", "Au", "Au", "Au", "Au", "Au", "Au", "Au", "Au", "Au", "Mg", "Au", "Mg", "Mg", "Mg", "Mg", "Mg", "Mg", "Ge", "Ge", "Ge", "Ge", "Ge", "Ge", "Si", "Si", "Si", "Si", "Si", "Si", "Ge", "Ge", "Ge", "Ge", "Ge", "Ge", "Si", "Si", "Si", "Si", "Si", "Si", "Ge", "Ge", "Ge", "Ge", "Ge", "Ge", "Si", "Si", "Si", "Si", "Si", "Si", "Ge", "Ge", "Ge", "Ge", "Ge", "Ge", "Si", "Si", "Si", "Si", "Si", "Si", "Ge", "Ge", "Ge", "Ge", "Ge", "Ge", "Si", "Si", "Si", "Si", "Si", "Si", "Ge", "Ge", "Ge", "Ge", "Ge", "Ge", "Si", "Si", "Si", "Si", "Si", "Si", "Ge", "Ge", "Ge", "Ge", "Ge", "Ge", "Si", "Si", "Si", "Si", "Si", "Si", "Ge", "Ge", "Ge", "Ge", "Ge", "Ge", "Si", "Si", "Si", "Si", "Si", "Si", "Ge", "Ge", "Ge", "Ge", "Ge", "Ge", "Mg", "Mg", "Mg", "Mg", "Mg", "Au", "Au", "Au", "Au", "Mg", "Au", "Au", "Au", "Au", "Au", "Au", "Au", "Mg", "Mg", "Mg", "Mg", "Mg", "Mg", "Au", "Au", "Au", "Au", "Au", "Au", "Mg", "Mg", "Mg", "Mg", "Mg", "Mg", "Au", "Au", "Au", "Au", "Au", "Au", "Mg", "Mg", "Mg", "Mg", "Mg", "Mg"], "cartesian_positions_angstrom": [[0.116, 5.927, -15.217], [0.142, 0.027, -15.178], [5.364, 1.971, -15.132], [5.349, 7.86, -15.048], [2.795, 3.935, -15.074], [2.756, 9.888, -15.093], [0.145, 3.008, -15.055], [0.142, 8.808, -14.994], [5.482, 4.791, -14.808], [2.729, 0.984, -14.866], [5.353, 10.881, -14.893], [2.656, 7.072, -14.884], [1.362, 4.959, -12.958], [6.778, 1.074, -12.912], [1.4, 10.83, -12.893], [4.142, 2.879, -12.877], [6.763, 6.957, -12.847], [4.009, 5.883, -12.832], [3.962, 8.812, -12.778], [6.638, 9.823, -12.746], [1.51, 2.13, -12.622], [4.1, 0.127, -12.552], [6.706, 3.863, -12.445], [1.399, 7.971, -12.443], [5.271, 7.655, -10.703], [7.788, 5.752, -10.615], [3.96, 10.16, -10.496], [7.759, 1.311, -10.392], [0.107, 10.495, -10.403], [3.921, 2.675, -10.34], [3.902, 5.267, -10.24], [5.941, 9.9, -9.081], [1.916, 1.99, -9.102], [1.874, 5.87, -9.084], [5.857, 1.958, -9.038], [2.026, 9.874, -9.067], [5.954, 5.738, -8.954], [1.965, 7.863, -7.715], [5.922, 7.848, -7.676], [1.854, 3.929, -7.654], [2.017, 0.046, -7.646], [5.834, 11.787, -7.596], [5.921, 3.837, -7.538], [3.91, 0.005, -6.202], [3.87, 3.911, -6.269], [3.924, 7.848, -6.286], [0.016, 0.015, -6.268], [0.004, 3.911, -6.174], [0.034, 7.846, -6.265], [3.921, 1.96, -4.852], [3.921, 5.881, -4.852], [3.921, 9.802, -4.852], [0.0, 1.96, -4.852], [0.0, 5.881, -4.852], [0.0, 9.802, -4.852], [5.881, 9.802, -3.465], [5.881, 1.96, -3.465], [5.881, 5.881, -3.465], [1.96, 9.802, -3.465], [1.96, 1.96, -3.465], [1.96, 5.881, -3.465], [5.881, 0.0, -2.079], [5.881, 3.921, -2.079], [5.881, 7.841, -2.079], [1.96, 0.0, -2.079], [1.96, 3.921, -2.079], [1.96, 7.841, -2.079], [0.0, 7.841, -0.693], [0.0, 0.0, -0.693], [0.0, 3.921, -0.693], [3.921, 7.841, -0.693], [3.921, 0.0, -0.693], [3.921, 3.921, -0.693], [0.0, 9.802, 0.693], [0.0, 1.96, 0.693], [0.0, 5.881, 0.693], [3.921, 9.802, 0.693], [3.921, 1.96, 0.693], [3.921, 5.881, 0.693], [1.96, 5.881, 2.079], [1.96, 9.802, 2.079], [1.96, 1.96, 2.079], [5.881, 5.881, 2.079], [5.881, 9.802, 2.079], [5.881, 1.96, 2.079], [1.96, 7.841, 3.465], [1.96, 0.0, 3.465], [1.96, 3.921, 3.465], [5.881, 7.841, 3.465], [5.881, 0.0, 3.465], [5.881, 3.921, 3.465], [3.921, 3.921, 4.852], [3.921, 7.841, 4.852], [3.921, 0.0, 4.852], [7.841, 3.921, 4.852], [7.841, 7.841, 4.852], [7.841, 0.0, 4.852], [3.881, 5.88, 6.239], [3.888, 9.804, 6.244], [3.878, 1.961, 6.242], [7.878, 5.877, 6.241], [7.878, 9.805, 6.239], [7.876, 1.964, 6.242], [5.878, 5.88, 7.536], [5.887, 9.812, 7.546], [5.876, 1.961, 7.54], [1.96, 9.806, 7.717], [1.961, 5.884, 7.723], [1.956, 1.967, 7.728], [5.886, 7.842, 8.867], [5.856, 3.92, 8.884], [5.901, 0.012, 8.894], [1.954, 7.849, 9.152], [1.973, 11.765, 9.158], [1.945, 3.928, 9.172], [7.704, 7.815, 10.417], [4.048, 7.844, 10.386], [4.065, 11.776, 10.419], [7.68, 3.946, 10.415], [4.035, 3.919, 10.445], [7.741, 11.784, 10.434], [4.58, 9.81, 11.701], [7.214, 9.785, 11.726], [7.129, 5.895, 11.747], [4.574, 1.938, 11.768], [4.485, 5.91, 11.756], [7.276, 1.993, 11.765], [0.663, 11.104, 13.906], [3.326, 3.254, 13.893], [0.619, 5.209, 13.96], [3.238, 9.096, 13.968], [5.911, 7.071, 14.011], [0.68, 8.211, 14.038], [3.138, 0.447, 14.01], [0.647, 2.267, 14.036], [3.302, 6.061, 14.044], [5.863, 1.212, 14.095], [5.893, 10.015, 14.084], [1.941, 4.159, 16.072], [4.575, 8.124, 16.221], [7.186, 0.182, 16.263], [1.938, 10.112, 16.261], [4.583, 2.292, 16.276], [7.137, 6.11, 16.307], [1.948, 7.12, 16.232], [7.177, 3.203, 16.319], [4.528, 11.079, 16.282], [4.548, 5.171, 16.328], [1.924, 1.277, 16.303], [7.196, 9.059, 16.336], [3.226, 6.217, 18.672], [3.244, 0.37, 18.601], [0.665, 8.002, 18.588], [5.852, 4.205, 18.636], [0.677, 2.161, 18.737], [5.86, 10.073, 18.601], [0.667, 5.105, 18.529], [0.649, 11.026, 18.562], [5.851, 7.142, 18.6], [3.216, 3.278, 18.511], [5.89, 1.246, 18.592], [3.249, 9.122, 18.514], [1.936, 4.158, 20.89], [1.969, 10.082, 20.813], [7.205, 6.075, 20.833], [4.492, 2.335, 20.798], [7.234, 0.176, 20.898], [4.528, 8.204, 20.857], [7.157, 3.183, 20.949], [7.205, 9.05, 20.953], [4.537, 5.22, 20.987], [1.966, 1.231, 21.1], [4.559, 11.108, 20.928], [1.934, 7.141, 21.014]]}}, {"contact_face": "(111)", "contact_strains_percent": [1.7, -2.1], "area_angstrom2": 92.2, "formula": "Au30Ge48Mg33Si48", "electron_barrier_eV": 0.57, "hole_barrier_eV": 0.46, "interface_energy_J_per_m2": 0.88, "k_mesh": [4, 2, 1], "largest_force_eV_per_angstrom": 0.043, "relaxation_settled": true, "thickest_mixed_layer_angstrom": 0.0, "contact_atoms": 63, "contact_atoms_over_3.6_angstrom_from_the_semiconductors": 37, "structure_from_the_learned_potential": {"lattice_angstrom": [[-7.841, 0.0, 0.0], [-3.921, -11.762, 0.0], [-4.1, -5.123, 34.669]], "species": ["Au", "Au", "Au", "Au", "Au", "Mg", "Mg", "Mg", "Mg", "Mg", "Au", "Au", "Au", "Au", "Au", "Mg", "Mg", "Mg", "Mg", "Ge", "Ge", "Ge", "Ge", "Ge", "Ge", "Si", "Si", "Si", "Si", "Si", "Si", "Ge", "Ge", "Ge", "Ge", "Ge", "Ge", "Si", "Si", "Si", "Si", "Si", "Si", "Ge", "Ge", "Ge", "Ge", "Ge", "Ge", "Si", "Si", "Si", "Si", "Si", "Si", "Ge", "Ge", "Ge", "Ge", "Ge", "Ge", "Si", "Si", "Si", "Si", "Si", "Si", "Ge", "Ge", "Ge", "Ge", "Ge", "Ge", "Si", "Si", "Si", "Si", "Si", "Si", "Ge", "Ge", "Ge", "Ge", "Ge", "Ge", "Si", "Si", "Si", "Si", "Si", "Si", "Ge", "Ge", "Ge", "Ge", "Ge", "Ge", "Si", "Si", "Si", "Si", "Si", "Si", "Ge", "Ge", "Ge", "Ge", "Ge", "Ge", "Si", "Si", "Si", "Si", "Si", "Si", "Mg", "Mg", "Mg", "Mg", "Au", "Au", "Au", "Au", "Au", "Mg", "Mg", "Mg", "Mg", "Mg", "Au", "Au", "Au", "Au", "Au", "Mg", "Mg", "Mg", "Mg", "Mg", "Au", "Au", "Au", "Au", "Au", "Mg", "Mg", "Mg", "Mg", "Mg", "Au", "Au", "Au", "Au", "Au", "Mg", "Mg", "Mg", "Mg", "Mg"], "cartesian_positions_angstrom": [[-5.681, -10.244, -14.499], [-5.711, -5.415, -14.546], [-9.568, -7.839, -14.435], [-1.727, -3.187, -14.372], [-5.671, -0.724, -14.421], [-10.902, -10.1, -13.554], [-3.072, -5.562, -13.614], [-6.918, -7.836, -13.611], [-6.967, -3.074, -13.492], [-3.056, -0.833, -13.557], [-8.222, -10.133, -12.827], [-8.232, -5.552, -12.835], [-4.29, -3.207, -12.729], [-0.381, -0.705, -12.733], [-4.314, -7.822, -12.684], [-5.714, -10.417, -11.751], [-5.702, -5.285, -11.782], [-1.81, -3.645, -11.567], [-5.713, -0.322, -11.613], [-3.868, -1.905, -10.526], [-7.792, -2.022, -10.538], [-7.892, -9.147, -10.446], [-7.887, -6.534, -10.452], [-3.862, -9.129, -10.323], [-3.863, -6.56, -10.317], [-1.908, -1.894, -9.112], [-5.834, -2.019, -9.112], [-5.903, -9.676, -9.031], [-9.764, -9.715, -9.026], [-9.76, -5.963, -9.03], [-5.902, -6.004, -9.033], [-1.95, -3.9, -7.712], [-5.872, -0.016, -7.712], [-5.884, -3.97, -7.689], [-5.883, -11.708, -7.685], [-9.792, -7.839, -7.528], [-5.906, -7.839, -7.514], [-7.856, -7.84, -6.176], [-7.844, -3.929, -6.273], [-3.921, -7.84, -6.2], [-3.913, -3.93, -6.282], [-3.925, 0.009, -6.273], [0.009, 0.011, -6.28], [-7.841, -5.881, -4.852], [-7.841, -1.96, -4.852], [-3.921, -5.881, -4.852], [-3.921, -1.96, -4.852], [-7.841, -9.802, -4.852], [-3.921, -9.802, -4.852], [-5.881, -9.802, -3.465], [-5.881, -5.881, -3.465], [-9.802, -9.802, -3.465], [-1.96, -5.881, -3.465], [-1.96, -1.96, -3.465], [-5.881, -1.96, -3.465], [-5.881, -7.841, -2.079], [-5.881, -3.921, -2.079], [-9.802, -7.841, -2.079], [-1.96, -3.921, -2.079], [-5.881, -11.762, -2.079], [-9.802, -11.762, -2.079], [-3.921, -11.762, -0.693], [-3.921, -7.841, -0.693], [-7.841, -11.762, -0.693], [-7.841, -7.841, -0.693], [-7.841, -3.921, -0.693], [-3.921, -3.921, -0.693], [-3.921, -9.802, 0.693], [-3.921, -5.881, 0.693], [-7.841, -9.802, 0.693], [-7.841, -5.881, 0.693], [-7.841, -1.96, 0.693], [-3.921, -1.96, 0.693], [-5.881, -1.96, 2.079], [-9.802, -9.802, 2.079], [-1.96, -1.96, 2.079], [-5.881, -9.802, 2.079], [-5.881, -5.881, 2.079], [-1.96, -5.881, 2.079], [-9.802, -11.762, 3.465], [-9.802, -7.841, 3.465], [-5.881, -11.762, 3.465], [-5.881, -7.841, 3.465], [-5.881, -3.921, 3.465], [-1.96, -3.921, 3.465], [-3.921, -3.921, 4.852], [-7.841, -11.762, 4.852], [-7.841, -3.921, 4.852], [-3.921, -11.762, 4.852], [-3.921, -7.841, 4.852], [-7.841, -7.841, 4.852], [-3.917, -1.973, 6.273], [-7.845, -9.789, 6.289], [-7.848, -1.975, 6.286], [-3.917, -9.791, 6.272], [-3.91, -5.882, 6.162], [-7.842, -5.883, 6.191], [-5.857, -5.888, 7.512], [-1.975, -5.886, 7.526], [-5.869, -9.746, 7.694], [-5.874, -2.023, 7.69], [-1.973, -1.959, 7.715], [-9.817, -9.81, 7.715], [-5.831, -4.056, 9.01], [-5.828, -7.718, 9.018], [-2.013, -4.016, 9.02], [-9.857, -7.754, 9.024], [-5.923, -11.708, 9.092], [-5.927, -0.063, 9.089], [-7.89, -7.074, 10.253], [-7.892, -4.689, 10.256], [-3.866, -4.646, 10.47], [-3.869, -7.117, 10.479], [-0.051, 0.001, 10.566], [-3.974, -0.003, 10.561], [-2.179, -1.69, 11.525], [-10.015, -10.041, 11.492], [-6.104, -8.42, 11.714], [-6.099, -3.327, 11.69], [-7.513, -5.894, 12.505], [-7.517, -1.285, 12.63], [-7.529, -10.48, 12.625], [-3.582, -8.137, 12.728], [-3.59, -3.625, 12.718], [-4.818, -1.112, 13.421], [-4.832, -10.665, 13.381], [-4.915, -5.887, 13.516], [-8.732, -8.131, 13.526], [-8.742, -3.649, 13.482], [-2.214, -1.272, 14.344], [-10.072, -10.507, 14.302], [-2.249, -5.885, 14.374], [-6.096, -8.339, 14.465], [-6.118, -3.452, 14.43], [-3.428, -8.226, 15.483], [-7.388, -5.893, 15.35], [-3.451, -3.554, 15.468], [-7.358, -1.14, 15.392], [-7.388, -10.646, 15.389], [-4.748, -5.905, 16.37], [-8.605, -3.536, 16.311], [-4.687, -1.194, 16.373], [-4.718, -10.601, 16.274], [-8.578, -8.238, 16.37], [-9.93, -10.579, 17.242], [-5.972, -8.267, 17.343], [-2.084, -5.888, 17.284], [-5.99, -3.542, 17.296], [-2.062, -1.198, 17.3], [-3.342, -8.246, 18.307], [-7.297, -5.895, 18.186], [-3.374, -3.55, 18.28], [-7.249, -1.179, 18.197], [-7.324, -10.606, 18.208], [-4.6, -1.19, 19.206], [-4.642, -10.618, 19.101], [-8.512, -8.213, 19.19], [-4.624, -5.932, 19.183], [-8.534, -3.536, 19.12]]}, "structure_relaxed_in_r2scan": {"lattice_angstrom": [[-7.841, 0.0, 0.0], [-3.921, -11.762, 0.0], [-4.191, -5.078, 34.713]], "species": ["Au", "Au", "Au", "Au", "Au", "Mg", "Mg", "Mg", "Mg", "Mg", "Au", "Au", "Au", "Au", "Au", "Mg", "Mg", "Mg", "Mg", "Ge", "Ge", "Ge", "Ge", "Ge", "Ge", "Si", "Si", "Si", "Si", "Si", "Si", "Ge", "Ge", "Ge", "Ge", "Ge", "Ge", "Si", "Si", "Si", "Si", "Si", "Si", "Ge", "Ge", "Ge", "Ge", "Ge", "Ge", "Si", "Si", "Si", "Si", "Si", "Si", "Ge", "Ge", "Ge", "Ge", "Ge", "Ge", "Si", "Si", "Si", "Si", "Si", "Si", "Ge", "Ge", "Ge", "Ge", "Ge", "Ge", "Si", "Si", "Si", "Si", "Si", "Si", "Ge", "Ge", "Ge", "Ge", "Ge", "Ge", "Si", "Si", "Si", "Si", "Si", "Si", "Ge", "Ge", "Ge", "Ge", "Ge", "Ge", "Si", "Si", "Si", "Si", "Si", "Si", "Ge", "Ge", "Ge", "Ge", "Ge", "Ge", "Si", "Si", "Si", "Si", "Si", "Si", "Mg", "Mg", "Mg", "Mg", "Au", "Au", "Au", "Au", "Au", "Mg", "Mg", "Mg", "Mg", "Mg", "Au", "Au", "Au", "Au", "Au", "Mg", "Mg", "Mg", "Mg", "Mg", "Au", "Au", "Au", "Au", "Au", "Mg", "Mg", "Mg", "Mg", "Mg", "Au", "Au", "Au", "Au", "Au", "Mg", "Mg", "Mg", "Mg", "Mg"], "cartesian_positions_angstrom": [[-5.686, -10.271, -14.529], [-5.729, -5.41, -14.575], [-9.533, -7.854, -14.497], [-1.709, -3.186, -14.359], [-5.673, -0.739, -14.457], [-10.886, -10.092, -13.571], [-3.056, -5.582, -13.655], [-6.872, -7.846, -13.63], [-6.943, -3.078, -13.49], [-3.044, -0.838, -13.573], [-8.21, -10.108, -12.823], [-8.212, -5.572, -12.848], [-4.254, -3.206, -12.715], [-0.362, -0.696, -12.724], [-4.26, -7.819, -12.672], [-5.694, -10.394, -11.775], [-5.676, -5.306, -11.809], [-1.795, -3.685, -11.57], [-5.687, -0.329, -11.645], [-3.859, -1.877, -10.522], [-7.787, -2.062, -10.548], [-7.899, -9.144, -10.425], [-7.898, -6.539, -10.44], [-3.868, -9.12, -10.302], [-3.876, -6.562, -10.286], [-1.897, -1.89, -9.095], [-5.829, -2.018, -9.1], [-5.911, -9.678, -9.014], [-9.767, -9.711, -9.002], [-9.761, -5.965, -9.006], [-5.921, -5.995, -9.02], [-1.953, -3.894, -7.708], [-5.878, -0.02, -7.708], [-5.894, -3.966, -7.681], [-5.888, -11.709, -7.675], [-9.801, -7.839, -7.517], [-5.921, -7.836, -7.517], [-7.86, -7.84, -6.163], [-7.848, -3.933, -6.268], [-3.934, -7.84, -6.195], [-3.917, -3.931, -6.281], [-3.928, 0.013, -6.271], [0.006, 0.012, -6.277], [-7.841, -5.881, -4.852], [-7.841, -1.96, -4.852], [-3.921, -5.881, -4.852], [-3.921, -1.96, -4.852], [-7.841, -9.802, -4.852], [-3.921, -9.802, -4.852], [-5.881, -9.802, -3.465], [-5.881, -5.881, -3.465], [-9.802, -9.802, -3.465], [-1.96, -5.881, -3.465], [-1.96, -1.96, -3.465], [-5.881, -1.96, -3.465], [-5.881, -7.841, -2.079], [-5.881, -3.921, -2.079], [-9.802, -7.841, -2.079], [-1.96, -3.921, -2.079], [-5.881, -11.762, -2.079], [-9.802, -11.762, -2.079], [-3.921, -11.762, -0.693], [-3.921, -7.841, -0.693], [-7.841, -11.762, -0.693], [-7.841, -7.841, -0.693], [-7.841, -3.921, -0.693], [-3.921, -3.921, -0.693], [-3.921, -9.802, 0.693], [-3.921, -5.881, 0.693], [-7.841, -9.802, 0.693], [-7.841, -5.881, 0.693], [-7.841, -1.96, 0.693], [-3.921, -1.96, 0.693], [-5.881, -1.96, 2.079], [-9.802, -9.802, 2.079], [-1.96, -1.96, 2.079], [-5.881, -9.802, 2.079], [-5.881, -5.881, 2.079], [-1.96, -5.881, 2.079], [-9.802, -11.762, 3.465], [-9.802, -7.841, 3.465], [-5.881, -11.762, 3.465], [-5.881, -7.841, 3.465], [-5.881, -3.921, 3.465], [-1.96, -3.921, 3.465], [-3.921, -3.921, 4.852], [-7.841, -11.762, 4.852], [-7.841, -3.921, 4.852], [-3.921, -11.762, 4.852], [-3.921, -7.841, 4.852], [-7.841, -7.841, 4.852], [-3.909, -1.972, 6.265], [-7.842, -9.789, 6.287], [-7.844, -1.974, 6.283], [-3.909, -9.792, 6.263], [-3.901, -5.882, 6.161], [-7.829, -5.883, 6.196], [-5.84, -5.889, 7.513], [-1.962, -5.883, 7.519], [-5.856, -9.757, 7.678], [-5.862, -2.015, 7.672], [-1.966, -1.947, 7.704], [-9.811, -9.824, 7.703], [-5.814, -4.044, 9.0], [-5.804, -7.73, 9.007], [-2.003, -4.006, 9.005], [-9.848, -7.763, 9.009], [-5.914, -11.709, 9.09], [-5.924, -0.069, 9.083], [-7.869, -7.074, 10.208], [-7.875, -4.7, 10.219], [-3.853, -4.65, 10.436], [-3.853, -7.119, 10.451], [-0.034, 0.024, 10.553], [-3.962, -0.02, 10.532], [-2.207, -1.698, 11.548], [-10.025, -10.01, 11.489], [-6.131, -8.388, 11.747], [-6.11, -3.389, 11.726], [-7.577, -5.901, 12.48], [-7.523, -1.309, 12.593], [-7.553, -10.493, 12.595], [-3.59, -8.106, 12.722], [-3.58, -3.687, 12.707], [-4.814, -1.122, 13.425], [-4.83, -10.664, 13.359], [-4.962, -5.888, 13.543], [-8.725, -8.131, 13.567], [-8.734, -3.65, 13.507], [-2.187, -1.237, 14.356], [-10.065, -10.522, 14.28], [-2.26, -5.88, 14.387], [-6.045, -8.358, 14.501], [-6.075, -3.421, 14.472], [-3.417, -8.226, 15.493], [-7.412, -5.886, 15.361], [-3.451, -3.542, 15.478], [-7.366, -1.125, 15.385], [-7.403, -10.641, 15.385], [-4.755, -5.906, 16.394], [-8.624, -3.5, 16.315], [-4.697, -1.197, 16.39], [-4.718, -10.587, 16.294], [-8.595, -8.233, 16.413], [-9.945, -10.573, 17.257], [-5.998, -8.257, 17.367], [-2.099, -5.874, 17.303], [-6.005, -3.534, 17.319], [-2.09, -1.189, 17.307], [-3.382, -8.24, 18.318], [-7.331, -5.883, 18.199], [-3.385, -3.558, 18.322], [-7.283, -1.164, 18.209], [-7.348, -10.605, 18.199], [-4.638, -1.176, 19.232], [-4.695, -10.595, 19.119], [-8.552, -8.198, 19.227], [-4.672, -5.918, 19.217], [-8.571, -3.524, 19.145]]}}, {"contact_face": "(110)", "contact_strains_percent": [3.8, -2.1], "area_angstrom2": 92.2, "formula": "Au36Ge54Mg36Si48", "electron_barrier_eV": 0.75, "hole_barrier_eV": 0.28, "interface_energy_J_per_m2": 0.87, "k_mesh": [6, 2, 1], "largest_force_eV_per_angstrom": 0.057, "relaxation_settled": true, "thickest_mixed_layer_angstrom": 0.0, "contact_atoms": 72, "contact_atoms_over_3.6_angstrom_from_the_semiconductors": 48, "structure_from_the_learned_potential": {"lattice_angstrom": [[3.921, 3.921, 0.0], [-11.762, 11.762, 0.0], [-3.263, 6.455, 37.967]], "species": ["Mg", "Mg", "Mg", "Mg", "Mg", "Mg", "Au", "Au", "Au", "Au", "Au", "Au", "Au", "Au", "Mg", "Au", "Au", "Au", "Au", "Mg", "Mg", "Mg", "Mg", "Mg", "Ge", "Ge", "Ge", "Ge", "Ge", "Ge", "Si", "Si", "Si", "Si", "Si", "Si", "Ge", "Ge", "Ge", "Ge", "Ge", "Ge", "Si", "Si", "Si", "Si", "Si", "Si", "Ge", "Ge", "Ge", "Ge", "Ge", "Ge", "Si", "Si", "Si", "Si", "Si", "Si", "Ge", "Ge", "Ge", "Ge", "Ge", "Ge", "Si", "Si", "Si", "Si", "Si", "Si", "Ge", "Ge", "Ge", "Ge", "Ge", "Ge", "Si", "Si", "Si", "Si", "Si", "Si", "Ge", "Ge", "Ge", "Ge", "Ge", "Ge", "Si", "Si", "Si", "Si", "Si", "Si", "Ge", "Ge", "Ge", "Ge", "Ge", "Ge", "Si", "Si", "Si", "Si", "Si", "Si", "Ge", "Ge", "Ge", "Ge", "Ge", "Ge", "Si", "Si", "Si", "Si", "Si", "Si", "Ge", "Ge", "Ge", "Ge", "Ge", "Ge", "Mg", "Au", "Mg", "Mg", "Mg", "Mg", "Au", "Mg", "Au", "Au", "Au", "Au", "Au", "Au", "Au", "Au", "Au", "Au", "Mg", "Mg", "Mg", "Mg", "Mg", "Mg", "Au", "Au", "Au", "Au", "Au", "Au", "Mg", "Mg", "Mg", "Mg", "Mg", "Mg", "Au", "Au", "Au", "Au", "Au", "Au", "Mg", "Mg", "Mg", "Mg", "Mg", "Mg"], "cartesian_positions_angstrom": [[-3.922, 10.033, -15.03], [-4.531, 5.499, -14.945], [-7.13, 10.732, -14.913], [-10.283, 11.458, -14.8], [-1.208, 4.869, -14.841], [2.025, 4.208, -14.781], [-2.509, 7.407, -14.898], [-5.927, 8.098, -14.925], [-5.17, 12.715, -14.779], [0.754, 6.851, -14.728], [-8.274, 13.365, -14.604], [0.015, 2.298, -14.592], [-2.348, 9.714, -12.796], [-5.463, 10.338, -12.772], [-4.256, 7.726, -12.762], [3.745, 3.926, -12.61], [-8.497, 11.256, -12.558], [-2.988, 5.2, -12.638], [0.281, 4.369, -12.527], [-7.416, 8.296, -12.579], [-1.001, 7.204, -12.545], [1.808, 1.965, -12.348], [-6.515, 13.095, -12.315], [-1.714, 2.545, -12.292], [-7.925, 9.842, -10.502], [0.031, 5.843, -10.465], [-3.884, 9.234, -10.46], [-3.861, 6.355, -10.398], [-0.01, 1.305, -10.242], [-7.888, 14.386, -10.238], [-5.914, 9.79, -9.165], [-5.859, 5.861, -9.086], [-1.902, 5.92, -9.054], [-9.792, 9.876, -9.025], [1.925, 5.831, -9.02], [1.94, 1.961, -8.97], [-5.868, 11.75, -7.714], [-5.932, 7.847, -7.693], [-1.962, 3.929, -7.676], [-1.902, 7.858, -7.622], [1.879, 3.916, -7.572], [-9.734, 11.774, -7.566], [-7.857, 7.844, -6.263], [-7.777, 11.758, -6.23], [0.028, 7.844, -6.234], [-3.934, 7.845, -6.287], [-0.006, 0.002, -6.25], [-0.054, 3.923, -6.216], [-7.841, 9.802, -4.852], [-7.841, 13.722, -4.852], [-3.921, 5.881, -4.852], [-3.921, 9.802, -4.852], [0.0, 1.96, -4.852], [0.0, 5.881, -4.852], [-5.881, 5.881, -3.465], [-5.881, 9.802, -3.465], [1.96, 5.881, -3.465], [-1.96, 5.881, -3.465], [-9.802, 9.802, -3.465], [1.96, 1.96, -3.465], [-5.881, 7.841, -2.079], [-5.881, 11.762, -2.079], [-1.96, 3.921, -2.079], [-1.96, 7.841, -2.079], [-9.802, 11.762, -2.079], [1.96, 3.921, -2.079], [0.0, 7.841, -0.693], [-3.921, 7.841, -0.693], [0.0, 0.0, -0.693], [0.0, 3.921, -0.693], [-3.921, 11.762, -0.693], [-7.841, 11.762, -0.693], [-3.921, 5.881, 0.693], [-3.921, 9.802, 0.693], [0.0, 1.96, 0.693], [0.0, 5.881, 0.693], [-7.841, 9.802, 0.693], [-7.841, 13.722, 0.693], [1.96, 5.881, 2.079], [-1.96, 5.881, 2.079], [-9.802, 9.802, 2.079], [1.96, 1.96, 2.079], [-5.881, 5.881, 2.079], [-5.881, 9.802, 2.079], [-1.96, 3.921, 3.465], [-1.96, 7.841, 3.465], [-9.802, 11.762, 3.465], [1.96, 3.921, 3.465], [-5.881, 7.841, 3.465], [-5.881, 11.762, 3.465], [0.0, 0.0, 4.852], [0.0, 3.921, 4.852], [-3.921, 11.762, 4.852], [-7.841, 11.762, 4.852], [0.0, 7.841, 4.852], [-3.921, 7.841, 4.852], [0.005, 1.945, 6.248], [0.035, 5.876, 6.202], [-7.857, 9.809, 6.277], [-7.809, 13.712, 6.27], [-3.97, 5.884, 6.206], [-3.926, 9.816, 6.256], [-1.969, 5.882, 7.474], [1.96, 5.838, 7.638], [-9.786, 13.661, 7.634], [-5.89, 5.916, 7.659], [-5.886, 9.852, 7.661], [-5.874, 13.721, 7.746], [-1.971, 3.982, 8.87], [-1.965, 7.765, 8.892], [1.921, 3.832, 9.017], [-5.832, 7.914, 9.057], [-9.82, 11.786, 9.154], [-5.854, 11.744, 9.167], [0.0, 7.803, 10.226], [-0.101, 3.917, 10.334], [-3.816, 7.796, 10.402], [3.817, 3.977, 10.514], [-7.74, 7.81, 10.543], [-7.84, 11.786, 10.595], [0.312, 5.898, 11.614], [-4.298, 5.755, 11.638], [-0.849, 2.084, 11.731], [-3.066, 9.681, 11.745], [-7.882, 13.829, 11.969], [-7.806, 9.766, 11.976], [-1.794, 6.196, 13.64], [-9.805, 9.918, 13.718], [-4.435, 11.344, 13.787], [0.633, 0.733, 13.791], [-7.834, 11.864, 13.957], [-5.15, 6.803, 13.998], [-3.755, 4.304, 13.989], [1.39, 5.398, 14.023], [-6.326, 9.366, 14.057], [-0.54, 3.381, 14.062], [2.493, 2.731, 14.072], [-3.246, 8.788, 14.164], [-6.04, 11.625, 16.07], [-0.397, 5.808, 16.058], [-3.359, 6.543, 16.114], [-9.534, 12.206, 16.119], [-6.802, 7.189, 16.21], [-0.884, 0.938, 16.203], [-2.255, 3.776, 16.244], [-7.458, 14.1, 16.194], [-8.102, 9.72, 16.223], [-1.447, 8.499, 16.281], [0.914, 3.081, 16.333], [-4.767, 9.062, 16.385], [-9.729, 10.002, 18.508], [-6.453, 9.341, 18.575], [2.695, 2.785, 18.521], [-3.869, 4.112, 18.641], [-0.744, 3.439, 18.603], [-3.064, 8.713, 18.65], [-7.742, 11.94, 18.436], [-4.493, 11.315, 18.517], [0.709, 0.838, 18.499], [-1.92, 6.086, 18.496], [1.268, 5.379, 18.403], [-5.066, 6.778, 18.512], [-6.099, 11.649, 20.789], [-6.721, 7.081, 20.783], [-9.375, 12.275, 20.718], [-0.283, 5.734, 20.743], [-1.028, 1.175, 20.705], [-3.486, 6.444, 20.875], [-8.048, 9.677, 20.824], [-4.772, 9.044, 20.911], [-7.443, 14.245, 20.796], [-2.274, 3.816, 20.929], [0.974, 3.109, 20.781], [-1.523, 8.4, 21.009]]}, "structure_relaxed_in_r2scan": {"lattice_angstrom": [[3.921, 3.921, 0.0], [-11.762, 11.762, 0.0], [-3.258, 6.414, 37.992]], "species": ["Mg", "Mg", "Mg", "Mg", "Mg", "Mg", "Au", "Au", "Au", "Au", "Au", "Au", "Au", "Au", "Mg", "Au", "Au", "Au", "Au", "Mg", "Mg", "Mg", "Mg", "Mg", "Ge", "Ge", "Ge", "Ge", "Ge", "Ge", "Si", "Si", "Si", "Si", "Si", "Si", "Ge", "Ge", "Ge", "Ge", "Ge", "Ge", "Si", "Si", "Si", "Si", "Si", "Si", "Ge", "Ge", "Ge", "Ge", "Ge", "Ge", "Si", "Si", "Si", "Si", "Si", "Si", "Ge", "Ge", "Ge", "Ge", "Ge", "Ge", "Si", "Si", "Si", "Si", "Si", "Si", "Ge", "Ge", "Ge", "Ge", "Ge", "Ge", "Si", "Si", "Si", "Si", "Si", "Si", "Ge", "Ge", "Ge", "Ge", "Ge", "Ge", "Si", "Si", "Si", "Si", "Si", "Si", "Ge", "Ge", "Ge", "Ge", "Ge", "Ge", "Si", "Si", "Si", "Si", "Si", "Si", "Ge", "Ge", "Ge", "Ge", "Ge", "Ge", "Si", "Si", "Si", "Si", "Si", "Si", "Ge", "Ge", "Ge", "Ge", "Ge", "Ge", "Mg", "Au", "Mg", "Mg", "Mg", "Mg", "Au", "Mg", "Au", "Au", "Au", "Au", "Au", "Au", "Au", "Au", "Au", "Au", "Mg", "Mg", "Mg", "Mg", "Mg", "Mg", "Au", "Au", "Au", "Au", "Au", "Au", "Mg", "Mg", "Mg", "Mg", "Mg", "Mg", "Au", "Au", "Au", "Au", "Au", "Au", "Mg", "Mg", "Mg", "Mg", "Mg", "Mg"], "cartesian_positions_angstrom": [[-3.971, 10.02, -15.025], [-4.53, 5.506, -14.917], [-7.165, 10.728, -14.898], [-10.302, 11.449, -14.789], [-1.192, 4.883, -14.803], [2.029, 4.241, -14.782], [-2.527, 7.449, -14.884], [-5.92, 8.017, -14.896], [-5.165, 12.665, -14.854], [0.726, 6.913, -14.766], [-8.345, 13.371, -14.64], [0.066, 2.31, -14.613], [-2.395, 9.681, -12.751], [-5.523, 10.316, -12.744], [-4.286, 7.694, -12.72], [3.715, 3.948, -12.608], [-8.464, 11.346, -12.481], [-2.978, 5.189, -12.581], [0.297, 4.357, -12.477], [-7.451, 8.252, -12.575], [-1.006, 7.202, -12.531], [1.801, 1.971, -12.324], [-6.495, 13.176, -12.359], [-1.714, 2.542, -12.311], [-7.922, 9.797, -10.497], [0.041, 5.905, -10.442], [-3.86, 9.174, -10.415], [-3.862, 6.381, -10.337], [-0.007, 1.295, -10.225], [-7.885, 14.396, -10.225], [-5.896, 9.778, -9.148], [-5.858, 5.854, -9.05], [-1.9, 5.912, -9.021], [-9.794, 9.869, -9.012], [1.937, 5.827, -8.998], [1.945, 1.957, -8.965], [-5.87, 11.746, -7.708], [-5.935, 7.848, -7.672], [-1.959, 3.919, -7.659], [-1.895, 7.848, -7.6], [1.884, 3.91, -7.568], [-9.73, 11.77, -7.569], [-7.861, 7.845, -6.254], [-7.78, 11.755, -6.224], [0.034, 7.839, -6.22], [-3.93, 7.843, -6.282], [-0.0, 0.0, -6.251], [-0.047, 3.922, -6.207], [-7.841, 9.802, -4.852], [-7.841, 13.722, -4.852], [-3.921, 5.881, -4.852], [-3.921, 9.802, -4.852], [0.0, 1.96, -4.852], [0.0, 5.881, -4.852], [-5.881, 5.881, -3.465], [-5.881, 9.802, -3.465], [1.96, 5.881, -3.465], [-1.96, 5.881, -3.465], [-9.802, 9.802, -3.465], [1.96, 1.96, -3.465], [-5.881, 7.841, -2.079], [-5.881, 11.762, -2.079], [-1.96, 3.921, -2.079], [-1.96, 7.841, -2.079], [-9.802, 11.762, -2.079], [1.96, 3.921, -2.079], [0.0, 7.841, -0.693], [-3.921, 7.841, -0.693], [0.0, 0.0, -0.693], [0.0, 3.921, -0.693], [-3.921, 11.762, -0.693], [-7.841, 11.762, -0.693], [-3.921, 5.881, 0.693], [-3.921, 9.802, 0.693], [0.0, 1.96, 0.693], [0.0, 5.881, 0.693], [-7.841, 9.802, 0.693], [-7.841, 13.722, 0.693], [1.96, 5.881, 2.079], [-1.96, 5.881, 2.079], [-9.802, 9.802, 2.079], [1.96, 1.96, 2.079], [-5.881, 5.881, 2.079], [-5.881, 9.802, 2.079], [-1.96, 3.921, 3.465], [-1.96, 7.841, 3.465], [-9.802, 11.762, 3.465], [1.96, 3.921, 3.465], [-5.881, 7.841, 3.465], [-5.881, 11.762, 3.465], [0.0, 0.0, 4.852], [0.0, 3.921, 4.852], [-3.921, 11.762, 4.852], [-7.841, 11.762, 4.852], [0.0, 7.841, 4.852], [-3.921, 7.841, 4.852], [-0.001, 1.946, 6.247], [0.035, 5.877, 6.197], [-7.863, 9.812, 6.273], [-7.813, 13.712, 6.266], [-3.969, 5.885, 6.2], [-3.923, 9.816, 6.252], [-1.968, 5.883, 7.462], [1.952, 5.848, 7.638], [-9.79, 13.669, 7.621], [-5.884, 5.911, 7.653], [-5.887, 9.852, 7.64], [-5.88, 13.727, 7.738], [-1.97, 3.993, 8.865], [-1.967, 7.763, 8.883], [1.919, 3.838, 9.007], [-5.841, 7.917, 9.035], [-9.824, 11.794, 9.14], [-5.861, 11.746, 9.145], [-0.002, 7.82, 10.208], [-0.097, 3.925, 10.324], [-3.829, 7.82, 10.371], [3.817, 3.987, 10.5], [-7.753, 7.812, 10.517], [-7.843, 11.789, 10.576], [0.362, 5.909, 11.587], [-4.346, 5.788, 11.59], [-0.886, 2.098, 11.698], [-3.056, 9.695, 11.707], [-7.847, 13.834, 11.96], [-7.812, 9.763, 11.957], [-1.715, 6.197, 13.732], [-9.787, 9.91, 13.74], [-4.426, 11.327, 13.776], [0.612, 0.71, 13.756], [-7.834, 11.872, 13.956], [-5.124, 6.864, 13.968], [-3.742, 4.366, 13.921], [1.354, 5.369, 14.025], [-6.335, 9.392, 14.027], [-0.633, 3.399, 14.018], [2.452, 2.703, 14.006], [-3.129, 8.765, 14.122], [-6.059, 11.595, 16.101], [-0.342, 5.709, 16.185], [-3.402, 6.592, 16.155], [-9.528, 12.225, 16.125], [-6.809, 7.214, 16.202], [-0.876, 0.932, 16.181], [-2.286, 3.765, 16.223], [-7.451, 14.095, 16.168], [-8.138, 9.723, 16.201], [-1.419, 8.476, 16.264], [0.908, 3.069, 16.287], [-4.742, 9.072, 16.335], [-9.738, 9.993, 18.501], [-6.479, 9.309, 18.501], [2.705, 2.807, 18.468], [-3.874, 4.102, 18.595], [-0.679, 3.518, 18.566], [-3.108, 8.684, 18.608], [-7.754, 11.937, 18.465], [-4.518, 11.299, 18.539], [0.719, 0.847, 18.526], [-1.932, 6.088, 18.527], [1.346, 5.408, 18.44], [-5.099, 6.752, 18.54], [-6.09, 11.612, 20.882], [-6.787, 7.062, 20.825], [-9.388, 12.264, 20.79], [-0.252, 5.721, 20.783], [-0.995, 1.289, 20.747], [-3.488, 6.392, 20.924], [-8.056, 9.662, 20.822], [-4.794, 9.002, 20.922], [-7.456, 14.23, 20.797], [-2.274, 3.824, 20.923], [1.054, 3.135, 20.788], [-1.543, 8.371, 20.996]]}}, {"contact_face": "(110)", "contact_strains_percent": [5.4, -3.7], "area_angstrom2": 76.9, "formula": "Au30Ge45Mg30Si40", "electron_barrier_eV": 0.72, "hole_barrier_eV": 0.31, "interface_energy_J_per_m2": 0.85, "k_mesh": [6, 2, 1], "largest_force_eV_per_angstrom": 0.041, "relaxation_settled": true, "thickest_mixed_layer_angstrom": 0.0, "contact_atoms": 60, "contact_atoms_over_3.6_angstrom_from_the_semiconductors": 40, "structure_from_the_learned_potential": {"lattice_angstrom": [[3.921, 3.921, 0.0], [-11.762, 7.841, 0.0], [4.339, -1.584, 37.982]], "species": ["Mg", "Mg", "Mg", "Mg", "Mg", "Au", "Au", "Au", "Au", "Au", "Au", "Au", "Mg", "Au", "Au", "Au", "Mg", "Mg", "Mg", "Mg", "Ge", "Ge", "Ge", "Ge", "Ge", "Si", "Si", "Si", "Si", "Si", "Ge", "Ge", "Ge", "Ge", "Ge", "Si", "Si", "Si", "Si", "Si", "Ge", "Ge", "Ge", "Ge", "Ge", "Si", "Si", "Si", "Si", "Si", "Ge", "Ge", "Ge", "Ge", "Ge", "Si", "Si", "Si", "Si", "Si", "Ge", "Ge", "Ge", "Ge", "Ge", "Si", "Si", "Si", "Si", "Si", "Ge", "Ge", "Ge", "Ge", "Ge", "Si", "Si", "Si", "Si", "Si", "Ge", "Ge", "Ge", "Ge", "Ge", "Si", "Si", "Si", "Si", "Si", "Ge", "Ge", "Ge", "Ge", "Ge", "Si", "Si", "Si", "Si", "Si", "Ge", "Ge", "Ge", "Ge", "Ge", "Au", "Au", "Mg", "Mg", "Mg", "Mg", "Au", "Mg", "Au", "Au", "Au", "Au", "Au", "Au", "Au", "Mg", "Mg", "Mg", "Mg", "Mg", "Au", "Au", "Au", "Au", "Au", "Mg", "Mg", "Mg", "Mg", "Mg", "Au", "Au", "Au", "Au", "Au", "Mg", "Mg", "Mg", "Mg", "Mg"], "cartesian_positions_angstrom": [[-8.602, 9.177, -14.986], [0.007, 2.015, -14.992], [-3.212, 2.853, -14.932], [-2.257, 7.629, -14.874], [-5.386, 8.359, -14.838], [1.828, 4.097, -14.859], [-10.423, 7.068, -14.811], [-1.169, 4.736, -14.737], [-7.427, 6.527, -14.662], [-4.164, 5.605, -14.572], [-10.178, 9.447, -12.761], [-1.623, 2.35, -12.783], [3.523, 3.634, -12.757], [-3.751, 7.912, -12.622], [-7.236, 8.756, -12.586], [-4.523, 3.538, -12.518], [0.419, 4.105, -12.454], [-9.043, 6.662, -12.379], [-5.863, 6.107, -12.35], [-2.452, 5.282, -12.291], [-0.076, 5.9, -10.553], [0.022, 1.34, -10.48], [-7.805, 10.162, -10.394], [-7.812, 5.288, -10.252], [-3.93, 6.581, -10.244], [-2.0, 1.927, -9.181], [-9.812, 9.757, -9.079], [-1.925, 5.96, -9.036], [-5.869, 5.907, -8.974], [-5.875, 9.799, -8.997], [-1.948, 3.906, -7.73], [1.899, 3.917, -7.697], [-9.76, 7.848, -7.618], [-5.796, 3.942, -7.575], [-5.955, 7.859, -7.581], [-0.028, -0.001, -6.288], [-3.916, 7.847, -6.259], [-7.864, 7.845, -6.188], [-0.023, 3.919, -6.268], [-3.849, 3.918, -6.233], [0.0, 1.96, -4.852], [-7.841, 5.881, -4.852], [-7.841, 9.802, -4.852], [0.0, 5.881, -4.852], [-3.921, 5.881, -4.852], [-5.881, 9.802, -3.465], [-1.96, 5.881, -3.465], [-5.881, 5.881, -3.465], [1.96, 1.96, -3.465], [-1.96, 1.96, -3.465], [-9.802, 7.841, -2.079], [-5.881, 3.921, -2.079], [-5.881, 7.841, -2.079], [1.96, 3.921, -2.079], [-1.96, 3.921, -2.079], [-3.921, 7.841, -0.693], [0.0, 3.921, -0.693], [-3.921, 3.921, -0.693], [-7.841, 7.841, -0.693], [0.0, 0.0, -0.693], [-7.841, 5.881, 0.693], [0.0, 5.881, 0.693], [-3.921, 5.881, 0.693], [-7.841, 9.802, 0.693], [0.0, 1.96, 0.693], [-1.96, 5.881, 2.079], [1.96, 1.96, 2.079], [-1.96, 1.96, 2.079], [-5.881, 5.881, 2.079], [-5.881, 9.802, 2.079], [-5.881, 3.921, 3.465], [1.96, 3.921, 3.465], [-1.96, 3.921, 3.465], [-5.881, 7.841, 3.465], [-9.802, 7.841, 3.465], [0.0, 3.921, 4.852], [-7.841, 7.841, 4.852], [0.0, 0.0, 4.852], [-3.921, 3.921, 4.852], [-3.921, 7.841, 4.852], [0.005, 5.89, 6.235], [-7.808, 9.793, 6.238], [-0.011, 1.95, 6.231], [-3.952, 5.887, 6.243], [-7.836, 5.879, 6.266], [-9.789, 9.74, 7.574], [-1.978, 5.93, 7.588], [-1.963, 1.963, 7.64], [-5.867, 9.798, 7.68], [-5.89, 5.877, 7.692], [1.948, 3.833, 8.925], [-1.948, 4.001, 8.961], [-9.796, 7.855, 9.069], [-5.881, 7.844, 9.092], [-1.961, 7.812, 9.082], [0.016, 3.909, 10.336], [3.851, 3.939, 10.37], [-3.861, 3.882, 10.417], [-3.924, 7.804, 10.518], [-7.843, 7.887, 10.516], [-0.574, 1.993, 11.66], [0.666, 5.804, 11.673], [-3.966, 5.774, 11.875], [-7.867, 9.927, 11.872], [-7.839, 5.889, 11.898], [-5.852, 10.24, 13.599], [-5.935, 5.588, 13.67], [1.166, 1.272, 13.697], [-1.007, 6.838, 13.707], [-7.516, 8.002, 13.844], [-4.201, 7.754, 13.875], [0.073, 4.18, 13.911], [-1.835, 2.153, 14.13], [-2.882, 4.893, 14.04], [2.982, 3.252, 14.03], [-2.534, 7.401, 16.038], [-9.11, 8.397, 16.045], [-5.886, 7.898, 16.054], [-0.256, 1.207, 16.168], [-3.511, 2.907, 16.171], [-7.822, 5.923, 16.148], [-7.149, 10.39, 16.185], [-4.538, 5.453, 16.224], [1.432, 3.448, 16.247], [-1.354, 4.647, 16.277], [0.04, 4.049, 18.638], [3.095, 3.285, 18.568], [-2.967, 4.775, 18.617], [-6.19, 5.644, 18.505], [-9.406, 6.32, 18.501], [-1.9, 2.068, 18.29], [1.234, 1.238, 18.468], [-1.11, 6.841, 18.49], [-4.206, 7.588, 18.421], [-7.458, 8.286, 18.422], [-0.422, 1.714, 20.668], [-9.017, 8.717, 20.743], [-3.376, 2.445, 20.718], [-2.629, 7.226, 20.753], [-5.824, 7.944, 20.673], [1.592, 3.628, 20.948], [-7.068, 10.681, 20.799], [-1.472, 4.474, 21.008], [-4.576, 5.234, 20.833], [-7.789, 5.99, 20.844]]}, "structure_relaxed_in_r2scan": {"lattice_angstrom": [[3.921, 3.921, 0.0], [-11.762, 7.841, 0.0], [4.345, -1.548, 37.929]], "species": ["Mg", "Mg", "Mg", "Mg", "Mg", "Au", "Au", "Au", "Au", "Au", "Au", "Au", "Mg", "Au", "Au", "Au", "Mg", "Mg", "Mg", "Mg", "Ge", "Ge", "Ge", "Ge", "Ge", "Si", "Si", "Si", "Si", "Si", "Ge", "Ge", "Ge", "Ge", "Ge", "Si", "Si", "Si", "Si", "Si", "Ge", "Ge", "Ge", "Ge", "Ge", "Si", "Si", "Si", "Si", "Si", "Ge", "Ge", "Ge", "Ge", "Ge", "Si", "Si", "Si", "Si", "Si", "Ge", "Ge", "Ge", "Ge", "Ge", "Si", "Si", "Si", "Si", "Si", "Ge", "Ge", "Ge", "Ge", "Ge", "Si", "Si", "Si", "Si", "Si", "Ge", "Ge", "Ge", "Ge", "Ge", "Si", "Si", "Si", "Si", "Si", "Ge", "Ge", "Ge", "Ge", "Ge", "Si", "Si", "Si", "Si", "Si", "Ge", "Ge", "Ge", "Ge", "Ge", "Au", "Au", "Mg", "Mg", "Mg", "Mg", "Au", "Mg", "Au", "Au", "Au", "Au", "Au", "Au", "Au", "Mg", "Mg", "Mg", "Mg", "Mg", "Au", "Au", "Au", "Au", "Au", "Mg", "Mg", "Mg", "Mg", "Mg", "Au", "Au", "Au", "Au", "Au", "Mg", "Mg", "Mg", "Mg", "Mg"], "cartesian_positions_angstrom": [[-8.574, 9.226, -14.942], [-0.019, 1.977, -14.954], [-3.255, 2.823, -14.897], [-2.282, 7.619, -14.842], [-5.353, 8.413, -14.801], [1.836, 4.021, -14.812], [-10.448, 7.182, -14.826], [-1.159, 4.647, -14.762], [-7.436, 6.635, -14.716], [-4.212, 5.606, -14.589], [-10.16, 9.419, -12.712], [-1.682, 2.351, -12.757], [3.516, 3.642, -12.715], [-3.743, 7.896, -12.571], [-7.205, 8.771, -12.551], [-4.553, 3.608, -12.455], [0.412, 4.05, -12.42], [-9.03, 6.677, -12.399], [-5.895, 6.14, -12.383], [-2.437, 5.291, -12.333], [-0.056, 5.882, -10.557], [0.038, 1.314, -10.449], [-7.815, 10.19, -10.355], [-7.815, 5.285, -10.246], [-3.926, 6.574, -10.23], [-1.982, 1.918, -9.159], [-9.814, 9.762, -9.048], [-1.914, 5.954, -9.035], [-5.866, 5.896, -8.969], [-5.879, 9.796, -8.984], [-1.943, 3.904, -7.724], [1.899, 3.918, -7.674], [-9.752, 7.843, -7.608], [-5.795, 3.936, -7.579], [-5.954, 7.85, -7.585], [-0.02, -0.004, -6.282], [-3.914, 7.846, -6.264], [-7.857, 7.844, -6.18], [-0.024, 3.921, -6.255], [-3.85, 3.915, -6.229], [0.0, 1.96, -4.852], [-7.841, 5.881, -4.852], [-7.841, 9.802, -4.852], [0.0, 5.881, -4.852], [-3.921, 5.881, -4.852], [-5.881, 9.802, -3.465], [-1.96, 5.881, -3.465], [-5.881, 5.881, -3.465], [1.96, 1.96, -3.465], [-1.96, 1.96, -3.465], [-9.802, 7.841, -2.079], [-5.881, 3.921, -2.079], [-5.881, 7.841, -2.079], [1.96, 3.921, -2.079], [-1.96, 3.921, -2.079], [-3.921, 7.841, -0.693], [0.0, 3.921, -0.693], [-3.921, 3.921, -0.693], [-7.841, 7.841, -0.693], [0.0, 0.0, -0.693], [-7.841, 5.881, 0.693], [0.0, 5.881, 0.693], [-3.921, 5.881, 0.693], [-7.841, 9.802, 0.693], [0.0, 1.96, 0.693], [-1.96, 5.881, 2.079], [1.96, 1.96, 2.079], [-1.96, 1.96, 2.079], [-5.881, 5.881, 2.079], [-5.881, 9.802, 2.079], [-5.881, 3.921, 3.465], [1.96, 3.921, 3.465], [-1.96, 3.921, 3.465], [-5.881, 7.841, 3.465], [-9.802, 7.841, 3.465], [0.0, 3.921, 4.852], [-7.841, 7.841, 4.852], [0.0, 0.0, 4.852], [-3.921, 3.921, 4.852], [-3.921, 7.841, 4.852], [0.01, 5.89, 6.236], [-7.81, 9.794, 6.236], [-0.012, 1.952, 6.232], [-3.949, 5.888, 6.241], [-7.837, 5.88, 6.264], [-9.789, 9.749, 7.571], [-1.974, 5.923, 7.583], [-1.959, 1.964, 7.644], [-5.87, 9.8, 7.673], [-5.886, 5.876, 7.684], [1.949, 3.839, 8.932], [-1.943, 3.998, 8.964], [-9.798, 7.858, 9.059], [-5.88, 7.844, 9.082], [-1.954, 7.813, 9.071], [0.018, 3.916, 10.34], [3.86, 3.945, 10.371], [-3.861, 3.878, 10.413], [-3.918, 7.813, 10.501], [-7.843, 7.879, 10.502], [-0.599, 2.0, 11.66], [0.699, 5.809, 11.675], [-3.967, 5.778, 11.866], [-7.845, 9.923, 11.869], [-7.845, 5.887, 11.891], [-5.848, 10.234, 13.596], [-5.931, 5.602, 13.655], [1.146, 1.255, 13.699], [-0.996, 6.852, 13.7], [-7.508, 7.996, 13.859], [-4.191, 7.762, 13.877], [0.086, 4.17, 13.867], [-1.827, 2.161, 14.15], [-2.884, 4.914, 14.032], [2.982, 3.229, 14.013], [-2.542, 7.375, 16.075], [-9.116, 8.43, 16.054], [-5.856, 7.904, 16.079], [-0.276, 1.184, 16.183], [-3.507, 2.922, 16.176], [-7.81, 5.936, 16.13], [-7.133, 10.387, 16.159], [-4.554, 5.444, 16.193], [1.423, 3.425, 16.22], [-1.339, 4.644, 16.247], [0.046, 4.049, 18.596], [3.125, 3.286, 18.539], [-3.011, 4.752, 18.569], [-6.186, 5.612, 18.455], [-9.405, 6.344, 18.44], [-1.9, 2.067, 18.288], [1.249, 1.247, 18.466], [-1.126, 6.805, 18.493], [-4.225, 7.591, 18.44], [-7.44, 8.281, 18.448], [-0.402, 1.736, 20.674], [-9.025, 8.831, 20.765], [-3.389, 2.424, 20.724], [-2.629, 7.173, 20.777], [-5.818, 7.927, 20.728], [1.608, 3.655, 20.91], [-7.013, 10.703, 20.769], [-1.485, 4.468, 20.959], [-4.604, 5.223, 20.792], [-7.805, 6.005, 20.782]]}}], "notes_on_the_results": {"notes": ["the search could add or remove atoms at the chemical potentials given, as if from a reservoir, and the interface energy includes what that gained; had the two crystals been their only source, with pure elements left over, the same cells would give 0.92 J/m², or less if those elements reacted in turn"]}, "run_times": ["structure search with the learned potential PET-MAD, 5 runs (145 to 174 atoms): 501 to 841 s each on 16 vCPUs (AMD EPYC, Intel Xeon).", "r²SCAN relaxation in our DFT code, 4 runs (145 to 174 atoms): 170 to 356 s each on 16 vCPUs (AMD EPYC, Intel Xeon).", "r²SCAN single point in our DFT code (174 atoms): 941 s on 16 vCPUs (AMD EPYC).", "r²SCAN single point in our DFT code, 3 runs (145 to 174 atoms): 152 to 477 s each on 16 vCPUs (AMD EPYC, Intel Xeon)."]}